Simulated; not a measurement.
{"material": "amorphous Si₅₀P₂₀Ti₁₆B₁₄ oxide", "family": "silicate glasses and oxynitrides", "design": {"base": "Si", "second": "P", "second_percent": 20, "third": "Ti", "third_percent": 16, "fourth": "B", "fourth_percent": 14, "nitrogen": 0}, "nominal_atomic_percent": {"B": 4.62, "O": 67.0, "P": 6.6, "Si": 16.5, "Ti": 5.28}, "method": "One cell of this glass, which learned potentials quenched from the melt and DFT then relaxed. One cell's values scatter about the glass's. Springs kept the hot anions from pairing. So fast a quench leaves more disorder than a real glass has, and the composition may really crystallise or unmix. VASP then calculated the cells in r²SCAN+rVV10 at one k-point, without spin. A cell counts as relaxed if no force is over 0.15 eV/Å. A learned potential proposes how the ions follow a strain or a field, and directions in which it slides are pinned. That can leave one cell's modulus a fifth too high. The moduli are Voigt's averages, an upper bound. Neighbours are counted within 1.32 times the cation's usual distance to its three nearest anions, and their means are over the cations. The mean bond length averages each kind of bond's median. The formation energy is from the elements' crystals and molecules, whose runs had their own cutoff and k-meshes, with no correction. The electrons' responses are plain r²SCAN's. The spectrum is of independent electrons on a finer mesh, with the empty bands raised by HSE06's shift. Tauc's line is fitted where α is 30,000 to 200,000 per cm, and no gap is given where it ends well below the cells' lowest transitions. The index is at 633 nm, from ε∞ in a finite field, with that spectrum's dispersion.", "check_against_measurements": {"summary": "Against measurements on dense films and bulk glasses of oxides and oxynitrides, this method's mean error, and its root-mean-square error in a change, were: density 1% low and 5% (45 cases); Young's modulus 18% low and 21% (29 cases); index 1% high and 3% (34 cases); dielectric constant κ 3% low and 37% (76 cases); Tauc gap 13% low and 23% (31 cases, and 1 with no value). Over amorphous materials of all sorts, they were 1% high and 2% for 50 bond lengths, and 1% high and 13% for 53 coordination numbers. No formation energy or thermal conductivity was compared.", "properties": {"density": {"bar": "met", "least_change_taken_as_resolved": "12%"}, "Young's modulus": {"bar": "missed, with an error in a change of 21% (23% among films), against a bar of 11% and 64% for predicting no change", "least_change_taken_as_resolved": "26%"}, "refractive index": {"bar": "missed, with an error in a change of 4.1% among films, against a bar of 3.5% and 19% for predicting no change", "least_change_taken_as_resolved": "7%"}, "dielectric constant κ": {"bar": "missed, with an error in a change of 37% (45% among films), against a bar of 15% and 90% for predicting no change", "least_change_taken_as_resolved": "57%"}, "Tauc gap": {"bar": "missed, with an error in a change of 23%, against a bar of 9% and 39% for predicting no change", "least_change_taken_as_resolved": "26%"}, "mean bond length": {"bar": "missed, with an error in a change of 2.7% among films, against a bar of 2% and 22% for predicting no change", "least_change_taken_as_resolved": "4%"}, "mean coordination number": {"bar": "missed, with an error in a change of 13% (15% among films), against a bar of 10% and 69% for predicting no change", "least_change_taken_as_resolved": "17%"}}}, "atoms_in_the_cell": {"B": 5, "O": 69, "P": 7, "Si": 17, "Ti": 5}, "density_g_per_cm3": 2.336, "youngs_modulus_gpa": 43.192, "mean_coordination": 4.0, "mean_bond_length_angstrom": 1.622, "formation_energy_ev_per_atom": -2.76, "bulk_modulus_gpa": 31.418, "shear_modulus_gpa": 16.993, "failures": [], "structure_from_the_learned_potential": {"cubic_cell_side_angstrom": 11.328, "positions_angstrom": {"B": [[6.712, 6.117, 7.229], [2.436, 10.63, 5.536], [1.11, 5.176, 0.934], [0.212, 11.322, 5.686], [4.124, 3.117, 4.292]], "O": [[5.255, 6.562, 4.671], [0.956, 8.361, 10.98], [1.336, 7.036, 6.666], [4.961, 2.105, 10.074], [0.321, 0.726, 4.559], [6.802, 8.52, 4.326], [1.934, 6.785, 9.055], [7.259, 7.096, 6.499], [5.753, 5.235, 6.794], [1.108, 5.188, 4.909], [10.243, 5.625, 3.624], [4.626, 10.144, 0.422], [8.0, 5.999, 10.731], [0.25, 4.395, 0.228], [9.298, 1.923, 4.214], [5.896, 1.747, 1.243], [8.303, 9.989, 11.037], [2.933, 3.01, 4.917], [7.474, 1.564, 10.468], [9.22, 1.555, 8.342], [3.281, 8.376, 7.545], [0.267, 10.719, 0.136], [3.671, 8.99, 2.373], [8.848, 4.233, 0.992], [5.213, 0.342, 8.046], [6.74, 2.533, 8.204], [10.326, 1.859, 11.105], [3.554, 7.899, 10.794], [8.623, 10.798, 3.959], [0.658, 0.383, 8.946], [9.678, 9.908, 8.841], [0.096, 3.213, 3.625], [4.056, 2.602, 7.618], [0.998, 2.235, 6.852], [10.513, 0.198, 6.583], [7.826, 0.668, 6.099], [3.421, 5.498, 6.041], [7.964, 6.659, 2.941], [7.407, 10.441, 8.613], [5.21, 9.363, 9.346], [7.845, 8.121, 9.395], [7.727, 9.015, 2.198], [6.781, 1.353, 3.744], [1.141, 8.842, 2.724], [2.964, 9.827, 4.606], [9.669, 6.436, 8.791], [3.12, 0.384, 5.999], [5.054, 4.045, 4.741], [5.712, 7.473, 2.136], [2.681, 11.235, 1.7], [4.414, 2.293, 3.272], [10.942, 1.091, 2.182], [1.153, 10.406, 5.992], [8.598, 3.78, 9.758], [1.169, 5.198, 2.287], [5.033, 11.073, 2.666], [10.097, 10.013, 1.945], [2.541, 7.281, 4.249], [9.641, 8.316, 3.874], [1.99, 5.983, 0.277], [0.253, 3.145, 9.225], [7.125, 5.914, 8.52], [2.736, 10.231, 9.909], [0.895, 8.889, 8.306], [10.361, 7.35, 1.594], [8.456, 9.387, 6.314], [6.574, 3.926, 11.187], [1.304, 1.961, 0.227], [5.913, 9.401, 6.723]], "P": [[3.899, 10.425, 1.787], [8.068, 4.441, 11.112], [8.403, 9.621, 9.641], [1.948, 7.84, 7.867], [6.903, 7.84, 2.863], [4.887, 5.422, 5.484], [8.318, 6.61, 9.288]], "Si": [[0.295, 4.789, 3.582], [9.589, 6.932, 2.98], [6.181, 2.304, 11.122], [7.081, 8.588, 5.915], [2.115, 6.294, 5.439], [10.799, 1.752, 3.627], [5.546, 1.298, 2.736], [2.096, 7.224, 10.626], [9.018, 9.581, 3.031], [8.061, 2.327, 9.155], [4.028, 9.389, 10.427], [0.208, 2.968, 10.828], [8.102, 0.884, 4.518], [5.239, 1.917, 8.468], [5.807, 10.193, 8.124], [2.544, 8.711, 3.523], [0.073, 0.93, 0.66]], "Ti": [[0.028, 8.901, 1.32], [2.74, 2.09, 6.449], [11.172, 1.733, 8.161], [0.966, 10.107, 9.733], [8.883, 10.915, 7.161]]}}, "structure_relaxed_by_dft": {"cubic_cell_side_angstrom": 11.413, "positions_angstrom": {"B": [[6.852, 6.131, 7.115], [2.384, 10.732, 5.582], [1.032, 5.217, 0.925], [0.182, 0.088, 5.785], [4.155, 3.11, 4.392]], "O": [[5.303, 6.637, 4.587], [0.91, 8.429, 11.016], [1.388, 7.138, 6.7], [4.978, 2.062, 10.21], [0.332, 0.901, 4.717], [6.794, 8.696, 4.37], [1.95, 6.879, 9.092], [7.313, 7.196, 6.452], [5.831, 5.305, 6.701], [1.118, 5.316, 4.902], [10.288, 5.738, 3.647], [4.645, 10.185, 0.426], [7.948, 5.985, 10.633], [0.194, 4.349, 0.303], [9.388, 1.985, 4.154], [5.869, 1.846, 1.323], [8.592, 9.641, 11.037], [2.987, 3.021, 5.072], [7.491, 1.535, 10.646], [9.243, 1.447, 8.506], [3.319, 8.466, 7.6], [0.318, 10.781, 0.166], [3.675, 9.098, 2.397], [8.841, 4.377, 0.961], [5.278, 0.268, 8.214], [6.778, 2.456, 8.346], [10.382, 1.819, 11.355], [3.507, 7.941, 10.915], [8.852, 10.926, 4.069], [0.605, 0.368, 9.084], [9.773, 9.923, 8.779], [0.085, 3.329, 3.638], [4.105, 2.534, 7.739], [1.047, 2.203, 7.032], [10.56, 0.263, 6.685], [7.935, 0.757, 6.123], [3.476, 5.62, 6.008], [7.994, 6.851, 3.005], [7.478, 10.426, 8.753], [5.239, 9.345, 9.466], [7.971, 8.047, 9.169], [7.818, 9.229, 2.3], [6.888, 1.273, 3.727], [1.137, 8.902, 2.649], [2.862, 9.967, 4.591], [9.883, 6.369, 8.97], [3.116, 0.345, 6.111], [5.046, 4.134, 4.683], [5.797, 7.73, 2.112], [2.748, 11.352, 1.688], [4.466, 2.187, 3.464], [11.23, 1.089, 2.283], [1.093, 10.537, 6.037], [8.644, 3.716, 9.866], [1.102, 5.341, 2.277], [5.095, 11.135, 2.645], [10.198, 10.153, 1.959], [2.547, 7.413, 4.265], [9.758, 8.428, 3.905], [1.875, 6.001, 0.187], [0.095, 3.109, 9.361], [7.433, 5.785, 8.311], [2.764, 10.282, 9.992], [0.946, 8.991, 8.356], [10.371, 7.458, 1.591], [8.459, 9.54, 6.35], [6.593, 3.931, 11.238], [1.315, 1.944, 0.176], [5.946, 9.456, 6.839]], "P": [[3.939, 10.509, 1.787], [8.074, 4.471, 11.147], [8.554, 9.504, 9.595], [1.984, 7.935, 7.912], [6.957, 8.053, 2.902], [4.927, 5.515, 5.417], [8.468, 6.537, 9.228]], "Si": [[0.268, 4.909, 3.594], [9.633, 7.049, 3.0], [6.189, 2.311, 11.261], [7.101, 8.711, 5.954], [2.142, 6.408, 5.446], [10.936, 1.836, 3.667], [5.594, 1.273, 2.792], [2.046, 7.277, 10.682], [9.162, 9.723, 3.091], [8.094, 2.251, 9.305], [4.039, 9.413, 10.531], [0.141, 2.936, 10.968], [8.228, 0.923, 4.532], [5.272, 1.85, 8.609], [5.864, 10.198, 8.27], [2.512, 8.827, 3.509], [0.137, 0.903, 0.724]], "Ti": [[11.388, 8.984, 1.284], [2.774, 2.054, 6.574], [11.22, 1.701, 8.267], [0.992, 10.17, 9.822], [8.917, 11.048, 7.221]]}}, "run_times": ["melt and quench on the learned potential PET-MAD-S 1.6 (with VASP's single points, to correct its pressure), 6 runs (97 to 103 atoms): 5,817 to 14,635 s each on 4 vCPUs (AMD EPYC).", "r²SCAN+rVV10 relaxation in VASP, 6 runs (97 to 103 atoms): 268 to 4,377 s each on 16 vCPUs (AMD EPYC, Intel Xeon).", "r²SCAN response to a field in VASP, 4 runs (97 to 103 atoms): 906 to 2,804 s each on 16 vCPUs (AMD EPYC, Intel Xeon).", "r²SCAN response to a field in VASP (again, by damped steps, as the Born charges had missed their sum rule), 2 runs (103 atoms): 2,741 to 3,158 s each on 16 vCPUs (AMD EPYC).", "r²SCAN+rVV10 force constants in VASP, 4 runs (97 to 103 atoms): 552 to 4,215 s each on 16 vCPUs (AMD EPYC, Intel Xeon).", "r²SCAN+rVV10 elastic constants in VASP, 6 runs (97 to 103 atoms): 818 to 1,370 s each on 16 vCPUs (AMD EPYC, Intel Xeon).", "HSE06 levels in VASP, 4 runs (97 to 103 atoms): 169 to 237 s each on 16 vCPUs (AMD EPYC, Intel Xeon).", "r²SCAN optical spectrum in VASP, 4 runs (97 to 103 atoms): 699 to 851 s each on 16 vCPUs (AMD EPYC)."]}